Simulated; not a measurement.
{"formula": "Y4Ir2Ga", "space_group": "R-3m", "property": "electric field gradients and quadrupole couplings", "method": {"name": "r²SCAN", "program": "dft", "known_error": "These runs use's own PAW data, which differ from the ground state's."}, "notes": ["The gradients are for atoms at rest. Vzz is the tensor's principal value of largest size. A coupling is the size of eQVzz/h, for the isotope's tabulated quadrupole moment Q (Stone, IAEA, INDC(NDS)-0833, 2021). A site's number counts its element's sites in the structure's order.", "Spin–orbit coupling is left out, which can move the gradients at and beside Ir. In our tests it moved some heavy elements' by next to nothing, and Bi's in Bi₂Se₃ by over half."], "caution": "Some of these results are doubtful; see the notes after them.", "values": {"sites": {"Y1": {"Vzz_1e21_V_per_m2": -5.4, "asymmetry": 0.0}, "Y2": {"Vzz_1e21_V_per_m2": 4.65, "asymmetry": 0.0}, "Ir": {"Vzz_1e21_V_per_m2": -0.75, "asymmetry": 0.0, "Vzz_axis": "along c (towards a neighbouring Y)", "isotope": "191Ir", "quadrupole_coupling_size_MHz": 14.9, "highest_NQR_line_MHz": 7.44}, "Ga": {"Vzz_1e21_V_per_m2": -0.78, "asymmetry": 0.0, "isotope": "69Ga", "quadrupole_coupling_size_MHz": 3.22, "highest_NQR_line_MHz": 1.61}}}, "structure": {"cell": {"a": 4.873, "c": 23.659}, "sites": [["Y", "6c", 0, 0, 0.1285], ["Y", "6c", 0, 0, 0.3801], ["Ir", "6c", 0, 0, 0.2514], ["Ga", "3a", 0, 0, 0]], "relaxed_in": "r²SCAN", "starting_structure": "a calculated one from the Alexandria database"}, "ground_state": {"method": "r²SCAN", "program": "dft", "energy_above_hull_meV_per_atom": 62, "magnetic_order": "none"}, "notes_on_the_results": {"notes": ["At Ir, a coarser mesh of k-points changes the gradient by 6%.", "By Löwdin's projections in the DFT code, Ir's d orbitals hold 8.14 electrons, and dxy + dx²−y² − (dxz + dyz)/2 − dz² is +0.01, with z along the axis of Vzz. These counts move charge from anions to cations, so they compare only between sites with like neighbours, and to about 0.03 electron. A positive imbalance makes Vzz more positive, but uneven p orbitals, which aren't counted, often outweigh it.", "The gradient at Ir is less sure than the known error says.", "At Y1, Y2 and Ga, a coarser mesh of k-points may change the gradient by up to a quarter, or by 0.04 × 10²¹ V/m² where it is small."]}, "run_times": {"this_property": ["r²SCAN single point with electric field gradients (7 atoms, 2,916 k-points): 2.1 min on 4 vCPUs (Intel Xeon).", "r²SCAN single point with electric field gradients on a coarser k-mesh as a check (7 atoms, 1,323 k-points): 25 s on 4 vCPUs (Intel Xeon).", "r²SCAN single point (7 atoms, 500 k-points): 14 s on 4 vCPUs (AMD EPYC).", "Together these used 11 vCPU-minutes."]}}